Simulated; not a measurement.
{"formula": "Ca5Co2Sc2O12", "space_group": "C2", "property": "altermagnetism and spin splitting", "method": {"name": "r²SCAN+U (U = 2.3 eV on Co)", "program": "dft", "known_error": "Its classing of a given order agreed with a second analysis for all 137 antiferromagnets in our tests, and r²SCAN overstated the largest splitting by 40% in the one metal that we set against photoemission (Yang et al., arXiv:2405.12575)."}, "notes": ["These values belong to the calculated collinear order, which may well not be the real one, and another order would have others.", "The remaining notes are on the crystal's structure and ground state.", "In our tests on oxides, the gap in r²SCAN with a U missed measured ones by 0.5 eV on average, and was about as often too wide as too narrow.", "r²SCAN+U can choose the wrong magnetic order, or give one to a crystal that really has none."], "caution": "Some of these results are doubtful; see the notes after them.", "structure": {"cell": {"a": 8.918, "b": 9.093, "c": 6.33, "beta": 94.89}, "sites": [["Ca", "2a", 0, 0, 0], ["Ca", "4c", 0.1827, 0.5441, 0.6266], ["Ca", "4c", 0.1896, 0.6835, 0.1394], ["Co", "4c", 0.25, 0.8627, 0.7543], ["Sc", "2a", 0, 0.362, 0], ["Sc", "2b", 0, 0.874, 0.5], ["O", "4c", 0.0646, 0.7667, 0.7968], ["O", "4c", 0.0712, 0.4726, 0.2812], ["O", "4c", 0.1334, 0.0262, 0.6765], ["O", "4c", 0.1393, 0.197, 0.1443], ["O", "4c", 0.2144, 0.8008, 0.4672], ["O", "4c", 0.2251, 0.428, 0.9559]], "relaxed_in": "r²SCAN+U (U = 2.3 eV on Co)", "starting_structure": "a calculated one from the Materials Project"}, "values": {"is_altermagnet": true, "largest_spin_moment_within_a_sphere_μB": 1.02, "wave_type": "d", "mean_splitting_in_the_top_1_eV_of_filled_states_eV": 0.021, "mean_splitting_in_the_bottom_1_eV_of_empty_states_eV": 0.045, "largest_splitting_in_those_filled_states_eV": 0.182, "is_clearly_below_other_sorts_of_order": false, "best_other_order_less_best_altermagnet_meV_per_magnetic_atom": -0.2}, "ground_state": {"method": "r²SCAN+U", "program": "dft", "energy_above_hull_meV_per_atom": 71, "magnetic_order": "antiferromagnetic", "kind_of_order_is_decided_in_this_method": false}, "notes_on_the_results": {"notes": ["In the calculated order, spins are opposed in all of the Co–Co pairs at 5.22 Å and in all at 5.27 Å. The real crystal's pattern can be another.", "It is an altermagnet, of d-wave type. No translation or inversion takes one spin's atoms to the other's, but a twofold rotation does. So the two spins' bands are split, with a sign that changes across two surfaces through Γ. Of the orders that were searched, the best that isn't an altermagnet lies within 0.5 meV per Co of it, which is too close to rank. That compares the best order of each sort on the structure and k-points of the search's rougher runs, and so leaves out what each gains by relaxing. An order that alternates from cell to cell is no altermagnet. For each of the 5 distinct ways to double the cell, the one that is most like this order was also run, with no atom moved from this order's own relaxed structure. The lowest of those, which alternates across the (110) planes, lies within 0.5 meV per Co of it, which is too close to rank. The energy that is given for the best other order counts the lowest of the doubled cells too.", "The splittings leave out spin–orbit coupling, and are between each band and the same band of the other spin at its k-point. A mean splitting is over a mesh of 251 k-points that is skewed to keep off the planes where symmetry allows no splitting. The largest splitting found in the top 1 eV of the filled states is 0.18 eV, between −0.30 and −0.12 eV from the valence top, at the zone-boundary point k = (0.5, 0.5, 0). Bands are paired in order of energy, which understates a splitting where they cross. Here k is in the reciprocal axes of the conventional cell.", "The remaining notes are on the crystal's structure and ground state.", "The magnetic order is undecided, since the lowest states are too close to rank with confidence.", "The gap depends on the order: in r²SCAN+U and on the same k-points, another state, with a net moment of 2.0 μB per formula unit, has a gap that is 0.09 eV narrower."]}, "run_times": {"this_property": ["r²SCAN+U single point with band energies (21 atoms, 150 k-points, bands at 125 k-points, spin-polarised): 1.9 min on 16 vCPUs (AMD EPYC).", "r²SCAN+U single point, 6 runs (spin-polarised): from 29 s (21 atoms, 96 k-points) to 98 s (42 atoms, 48 k-points) on 16 vCPUs (AMD EPYC), summing to 7.1 min.", "Together these used 2.4 vCPU-hours."]}}